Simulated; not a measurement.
{"series": "the O vacancy in a stack of SiO₂ on the polar faces of GaN, by its depth at interface 2, the N face, (000-1), of GaN under SiO₂", "what_changes": "its depth, and with it the local bonds and strain, and the potential of any built-in field, which in a glass is an accident of this small cell", "about": "These values are gathered from the members' own records, and the series may have further members that aren't given here. A pair of members is compared in the methods that have both. The methods disagree on it if two put it in opposite orders, each by more than any stated margin, and it's otherwise too close to tell if one is within that margin. Signs are counted likewise. A percentage is null where the mean size is within the margin. Agreement between methods doesn't show that they're right.", "quantities": [{"quantity": "the level +2/+1, in eV over the valence edge of GaN", "methods_and_checks": ["Plane-wave PAW DFT, with waves that fade out about a cutoff of 510 eV and end at 561, the one k-point (¼, ¼, ¼) and 0.01 eV of Gaussian smearing. The meta-GGA r²SCAN and the screened hybrid HSE06 each relaxed all the atoms, at a fixed lattice. Each cell is a periodic stack of 200 to 350 atoms or so, and a charge's images are corrected for in a model of layered dielectrics. Each charge has the lowest form that a search found near that site with the charge kept at the defect. Where a level lies outside the stack's gap, one of its charges is only metastable, and may lie several eV over a form that gives its carrier to the bands. A layer's band edges are calculated apart, in the same functional on a k-mesh, and lined up by the potential at its inner atoms. They are the bulk material's, and lack a thin layer's confinement, though a monolayer's are those of the lone sheet. A crystal's have r²SCAN's shift from spin–orbit coupling, which nothing else has, and a glass's lie in the tails of its bands. Against 10 measured levels of dangling bonds at Si and SiC under SiO₂, HSE06 was 0.58 eV off on average (28% of the gap). That failed our check, as it did no better between like cases than predicting no change. On Si its +1/0 levels were on average 0.31 eV too low (28%), and its 0/−1 levels 0.13 eV too high (12%). On SiC those of a C adatom over a second-layer C, which may not be the measured centre, were 2.01 eV too high (62%). On the hollow site, which was tried afterwards, its +1/0 level was 0.43 eV too low (13%), and its 0/−1 level 0.92 eV too high (28%). Against 46 measured levels of main-group defects in bulk crystals, placed in the middle of such stacks' channels, HSE06 gave a value for 43, and was 0.13 eV off on average (7% of the gap). That missed our marks, but beat predicting no change between like cases. Against 24 measured levels of transition metals placed likewise, HSE06 was 0.18 eV off on average (13% of the gap). That passed our check. Against 9 measured levels in insulators, which are less surely assigned, HSE06 gave a value for 7, and was 0.54 eV off on average (8% of the insulator's calculated gap), mostly too low. That missed our marks, but beat predicting no change between like cases. Against 36 measured valence offsets at insulators, HSE06 was 0.73 eV off on average (36% of their size), mostly too low. That missed our marks, but beat predicting no change between like cases. HSE06's isotropic hyperfine couplings were a median of 22% from 9 measured ones. That missed our marks, but beat predicting no change between like cases."], "members": [{"member": "5.9 Å into the amorphous SiO₂ from interface 2, the N face, (000-1), of GaN under SiO₂ (at O234, which was bonded to two Si)", "note": "In HSE06 these two charges are never the lowest together. In HSE06 these atoms have left their sites in the clean stack, by up to 1.9 Å: in charge +2 and +1, Si190 and O262. The energies and levels of such a charge include that rearrangement. In HSE06's charge +2 and +1 the stack has rebonded well beyond the defect, and an atom over 5 Å away has moved by over 1 Å. Its energy and levels include that rearrangement. A cell of twice the area moves HSE06's energy of charge +2 by +0.22 eV and +1 by +0.23 eV, so the values aren't converged to better than that.", "HSE06": 2.65, "HISS": 3.06, "TASK": 2.34, "r²SCAN": 1.98}, {"member": "4.8 Å into the amorphous SiO₂ from interface 2, the N face, (000-1), of GaN under SiO₂ (at O217, which was bonded to two Si)", "note": "In HSE06 these two charges are never the lowest together. In r²SCAN charge +2 lies 4.62 eV lower, by its relaxation alone, once the defect has moved to a site nearby, which isn't counted here.", "HSE06": 1.45, "HISS": 1.84, "TASK": 0.93, "r²SCAN": 0.84}, {"member": "4.1 Å into the amorphous SiO₂ from interface 2, the N face, (000-1), of GaN under SiO₂ (at O212, which was bonded to two Si)", "note": "In HSE06 these two charges are never the lowest together.", "HSE06": 1.1, "HISS": 1.57, "TASK": 0.97, "r²SCAN": 0.38}, {"member": "2.7 Å into the amorphous SiO₂ from interface 2, the N face, (000-1), of GaN under SiO₂ (at O249, which was bonded to two Si)", "note": "In HSE06 these two charges are never the lowest together. A cell of twice the area moves HSE06's energy of charge +2 by -0.20 eV, so the values aren't converged to better than that.", "HSE06": 3.97, "HISS": 4.3, "TASK": 3.51, "r²SCAN": 3.33}, {"member": "1.8 Å into the amorphous SiO₂ from interface 2, the N face, (000-1), of GaN under SiO₂ (at O160, which was bonded to one Ga and one Si)", "note": "In HSE06 these two charges are never the lowest together. In HSE06's charge +2 and +1 a neighbouring O has moved into the vacant site and left its own, which makes another defect. So a level between such a charge and another joins two different defects. A cell of twice the area moves HSE06's energy of charge +1 by -0.21 eV, so the values aren't converged to better than that. In a cell of twice the area, charge +2 and +1 relaxed to other bonds, which is part of its change there.", "HSE06": 2.72, "HISS": 3.07, "TASK": 2.39, "r²SCAN": 2.15}, {"member": "1.4 Å into the amorphous SiO₂ from interface 2, the N face, (000-1), of GaN under SiO₂ (at O246, which was bonded to two Si)", "note": "In HSE06 these two charges are never the lowest together. In HSE06 these atoms have left their sites in the clean stack, by up to 2.0 Å: in charge +2, O158. The energies and levels of such a charge include that rearrangement. In HSE06's charge +2 the stack has rebonded well beyond the defect, and an atom over 5 Å away has moved by over 1 Å. Its energy and levels include that rearrangement. A cell of twice the area moves HSE06's energy of charge +2 by -0.53 eV, so the values aren't converged to better than that.", "HSE06": 3.72, "HISS": 4.09, "TASK": 3.51, "r²SCAN": 3.08}], "agreement": {"margin": 0.05, "HISS against HSE06": {"on_each_member's_sign": {"agree": 6, "disagree": 0}, "on_each_pair's_order": {"agree": 14, "disagree": 0, "too_close_to_tell": 1}, "mean_difference": 0.387, "mean_absolute_difference_as_percent_of_the_mean_size": 14.9, "mean_absolute_difference_in_changes_between_members_as_percent_of_their_mean_size": 4.2}, "TASK against HSE06": {"on_each_member's_sign": {"agree": 6, "disagree": 0}, "on_each_pair's_order": {"agree": 12, "disagree": 0, "too_close_to_tell": 3}, "mean_difference": -0.327, "mean_absolute_difference_as_percent_of_the_mean_size": 12.6, "mean_absolute_difference_in_changes_between_members_as_percent_of_their_mean_size": 12.8}, "r²SCAN against HSE06": {"on_each_member's_sign": {"agree": 6, "disagree": 0}, "on_each_pair's_order": {"agree": 15, "disagree": 0}, "mean_difference": -0.642, "mean_absolute_difference_as_percent_of_the_mean_size": 24.7, "mean_absolute_difference_in_changes_between_members_as_percent_of_their_mean_size": 4.4}}}, {"quantity": "the level +2/0, in eV over the valence edge of GaN", "methods_and_checks": ["Plane-wave PAW DFT, with waves that fade out about a cutoff of 510 eV and end at 561, the one k-point (¼, ¼, ¼) and 0.01 eV of Gaussian smearing. The meta-GGA r²SCAN and the screened hybrid HSE06 each relaxed all the atoms, at a fixed lattice. Each cell is a periodic stack of 200 to 350 atoms or so, and a charge's images are corrected for in a model of layered dielectrics. Each charge has the lowest form that a search found near that site with the charge kept at the defect. Where a level lies outside the stack's gap, one of its charges is only metastable, and may lie several eV over a form that gives its carrier to the bands. A layer's band edges are calculated apart, in the same functional on a k-mesh, and lined up by the potential at its inner atoms. They are the bulk material's, and lack a thin layer's confinement, though a monolayer's are those of the lone sheet. A crystal's have r²SCAN's shift from spin–orbit coupling, which nothing else has, and a glass's lie in the tails of its bands. Against 10 measured levels of dangling bonds at Si and SiC under SiO₂, HSE06 was 0.58 eV off on average (28% of the gap). That failed our check, as it did no better between like cases than predicting no change. On Si its +1/0 levels were on average 0.31 eV too low (28%), and its 0/−1 levels 0.13 eV too high (12%). On SiC those of a C adatom over a second-layer C, which may not be the measured centre, were 2.01 eV too high (62%). On the hollow site, which was tried afterwards, its +1/0 level was 0.43 eV too low (13%), and its 0/−1 level 0.92 eV too high (28%). Against 46 measured levels of main-group defects in bulk crystals, placed in the middle of such stacks' channels, HSE06 gave a value for 43, and was 0.13 eV off on average (7% of the gap). That missed our marks, but beat predicting no change between like cases. Against 24 measured levels of transition metals placed likewise, HSE06 was 0.18 eV off on average (13% of the gap). That passed our check. Against 9 measured levels in insulators, which are less surely assigned, HSE06 gave a value for 7, and was 0.54 eV off on average (8% of the insulator's calculated gap), mostly too low. That missed our marks, but beat predicting no change between like cases. Against 36 measured valence offsets at insulators, HSE06 was 0.73 eV off on average (36% of their size), mostly too low. That missed our marks, but beat predicting no change between like cases. HSE06's isotropic hyperfine couplings were a median of 22% from 9 measured ones. That missed our marks, but beat predicting no change between like cases."], "members": [{"member": "5.9 Å into the amorphous SiO₂ from interface 2, the N face, (000-1), of GaN under SiO₂ (at O234, which was bonded to two Si)", "note": "In HSE06 these atoms have left their sites in the clean stack, by up to 1.9 Å: in charge +2 and +1, Si190 and O262. The energies and levels of such a charge include that rearrangement. In HSE06's charge +2 and +1 the stack has rebonded well beyond the defect, and an atom over 5 Å away has moved by over 1 Å. Its energy and levels include that rearrangement. A cell of twice the area moves HSE06's energy of charge +2 by +0.22 eV and +1 by +0.23 eV, so the values aren't converged to better than that.", "HSE06": 2.23, "HISS": 2.65, "TASK": 2.22, "r²SCAN": 1.64}, {"member": "4.8 Å into the amorphous SiO₂ from interface 2, the N face, (000-1), of GaN under SiO₂ (at O217, which was bonded to two Si)", "note": "In r²SCAN charge +2 lies 4.62 eV lower, by its relaxation alone, once the defect has moved to a site nearby, which isn't counted here.", "HSE06": 1.19, "HISS": 1.61, "TASK": 0.8, "r²SCAN": 0.63}, {"member": "4.1 Å into the amorphous SiO₂ from interface 2, the N face, (000-1), of GaN under SiO₂ (at O212, which was bonded to two Si)", "HSE06": 0.95, "HISS": 1.39, "TASK": 0.74, "r²SCAN": 0.36}, {"member": "2.7 Å into the amorphous SiO₂ from interface 2, the N face, (000-1), of GaN under SiO₂ (at O249, which was bonded to two Si)", "note": "A cell of twice the area moves HSE06's energy of charge +2 by -0.20 eV, so the values aren't converged to better than that.", "HSE06": 3.23, "HISS": 3.65, "TASK": 2.8, "r²SCAN": 2.64}, {"member": "1.8 Å into the amorphous SiO₂ from interface 2, the N face, (000-1), of GaN under SiO₂ (at O160, which was bonded to one Ga and one Si)", "note": "In HSE06's charge +2 and +1 a neighbouring O has moved into the vacant site and left its own, which makes another defect. So a level between such a charge and another joins two different defects. A cell of twice the area moves HSE06's energy of charge +1 by -0.21 eV, so the values aren't converged to better than that. In a cell of twice the area, charge +2 and +1 relaxed to other bonds, which is part of its change there.", "HSE06": 2.03, "HISS": 2.34, "TASK": 1.66, "r²SCAN": 1.46}, {"member": "1.4 Å into the amorphous SiO₂ from interface 2, the N face, (000-1), of GaN under SiO₂ (at O246, which was bonded to two Si)", "note": "In HSE06 these atoms have left their sites in the clean stack, by up to 2.0 Å: in charge +2, O158. The energies and levels of such a charge include that rearrangement. In HSE06's charge +2 the stack has rebonded well beyond the defect, and an atom over 5 Å away has moved by over 1 Å. Its energy and levels include that rearrangement. A cell of twice the area moves HSE06's energy of charge +2 by -0.53 eV, so the values aren't converged to better than that.", "HSE06": 2.5, "HISS": 2.82, "TASK": 2.19, "r²SCAN": 1.9}], "agreement": {"margin": 0.05, "HISS against HSE06": {"on_each_member's_sign": {"agree": 6, "disagree": 0}, "on_each_pair's_order": {"agree": 15, "disagree": 0}, "mean_difference": 0.388, "mean_absolute_difference_as_percent_of_the_mean_size": 19.2, "mean_absolute_difference_in_changes_between_members_as_percent_of_their_mean_size": 6.1}, "TASK against HSE06": {"on_each_member's_sign": {"agree": 6, "disagree": 0}, "on_each_pair's_order": {"agree": 14, "disagree": 0, "too_close_to_tell": 1}, "mean_difference": -0.287, "mean_absolute_difference_as_percent_of_the_mean_size": 14.2, "mean_absolute_difference_in_changes_between_members_as_percent_of_their_mean_size": 17.4}, "r²SCAN against HSE06": {"on_each_member's_sign": {"agree": 6, "disagree": 0}, "on_each_pair's_order": {"agree": 15, "disagree": 0}, "mean_difference": -0.583, "mean_absolute_difference_as_percent_of_the_mean_size": 28.9, "mean_absolute_difference_in_changes_between_members_as_percent_of_their_mean_size": 1.7}}}, {"quantity": "the level +1/0, in eV over the valence edge of GaN", "methods_and_checks": ["Plane-wave PAW DFT, with waves that fade out about a cutoff of 510 eV and end at 561, the one k-point (¼, ¼, ¼) and 0.01 eV of Gaussian smearing. The meta-GGA r²SCAN and the screened hybrid HSE06 each relaxed all the atoms, at a fixed lattice. Each cell is a periodic stack of 200 to 350 atoms or so, and a charge's images are corrected for in a model of layered dielectrics. Each charge has the lowest form that a search found near that site with the charge kept at the defect. Where a level lies outside the stack's gap, one of its charges is only metastable, and may lie several eV over a form that gives its carrier to the bands. A layer's band edges are calculated apart, in the same functional on a k-mesh, and lined up by the potential at its inner atoms. They are the bulk material's, and lack a thin layer's confinement, though a monolayer's are those of the lone sheet. A crystal's have r²SCAN's shift from spin–orbit coupling, which nothing else has, and a glass's lie in the tails of its bands. Against 10 measured levels of dangling bonds at Si and SiC under SiO₂, HSE06 was 0.58 eV off on average (28% of the gap). That failed our check, as it did no better between like cases than predicting no change. On Si its +1/0 levels were on average 0.31 eV too low (28%), and its 0/−1 levels 0.13 eV too high (12%). On SiC those of a C adatom over a second-layer C, which may not be the measured centre, were 2.01 eV too high (62%). On the hollow site, which was tried afterwards, its +1/0 level was 0.43 eV too low (13%), and its 0/−1 level 0.92 eV too high (28%). Against 46 measured levels of main-group defects in bulk crystals, placed in the middle of such stacks' channels, HSE06 gave a value for 43, and was 0.13 eV off on average (7% of the gap). That missed our marks, but beat predicting no change between like cases. Against 24 measured levels of transition metals placed likewise, HSE06 was 0.18 eV off on average (13% of the gap). That passed our check. Against 9 measured levels in insulators, which are less surely assigned, HSE06 gave a value for 7, and was 0.54 eV off on average (8% of the insulator's calculated gap), mostly too low. That missed our marks, but beat predicting no change between like cases. Against 36 measured valence offsets at insulators, HSE06 was 0.73 eV off on average (36% of their size), mostly too low. That missed our marks, but beat predicting no change between like cases. HSE06's isotropic hyperfine couplings were a median of 22% from 9 measured ones. That missed our marks, but beat predicting no change between like cases."], "members": [{"member": "5.9 Å into the amorphous SiO₂ from interface 2, the N face, (000-1), of GaN under SiO₂ (at O234, which was bonded to two Si)", "note": "In HSE06 these two charges are never the lowest together. In HSE06 these atoms have left their sites in the clean stack, by up to 1.9 Å: in charge +2 and +1, Si190 and O262. The energies and levels of such a charge include that rearrangement. In HSE06's charge +2 and +1 the stack has rebonded well beyond the defect, and an atom over 5 Å away has moved by over 1 Å. Its energy and levels include that rearrangement. A cell of twice the area moves HSE06's energy of charge +2 by +0.22 eV and +1 by +0.23 eV, so the values aren't converged to better than that.", "HSE06": 1.81, "HISS": 2.24, "TASK": 2.1, "r²SCAN": 1.29}, {"member": "4.8 Å into the amorphous SiO₂ from interface 2, the N face, (000-1), of GaN under SiO₂ (at O217, which was bonded to two Si)", "note": "In HSE06 these two charges are never the lowest together. In r²SCAN charge +2 lies 4.62 eV lower, by its relaxation alone, once the defect has moved to a site nearby, which isn't counted here.", "HSE06": 0.94, "HISS": 1.38, "TASK": 0.67, "r²SCAN": 0.43}, {"member": "4.1 Å into the amorphous SiO₂ from interface 2, the N face, (000-1), of GaN under SiO₂ (at O212, which was bonded to two Si)", "note": "In HSE06 these two charges are never the lowest together.", "HSE06": 0.81, "HISS": 1.21, "TASK": 0.51, "r²SCAN": 0.34}, {"member": "2.7 Å into the amorphous SiO₂ from interface 2, the N face, (000-1), of GaN under SiO₂ (at O249, which was bonded to two Si)", "note": "In HSE06 these two charges are never the lowest together. A cell of twice the area moves HSE06's energy of charge +2 by -0.20 eV, so the values aren't converged to better than that.", "HSE06": 2.5, "HISS": 2.99, "TASK": 2.09, "r²SCAN": 1.94}, {"member": "1.8 Å into the amorphous SiO₂ from interface 2, the N face, (000-1), of GaN under SiO₂ (at O160, which was bonded to one Ga and one Si)", "note": "In HSE06 these two charges are never the lowest together. In HSE06's charge +2 and +1 a neighbouring O has moved into the vacant site and left its own, which makes another defect. So a level between such a charge and another joins two different defects. A cell of twice the area moves HSE06's energy of charge +1 by -0.21 eV, so the values aren't converged to better than that. In a cell of twice the area, charge +2 and +1 relaxed to other bonds, which is part of its change there.", "HSE06": 1.33, "HISS": 1.62, "TASK": 0.92, "r²SCAN": 0.77}, {"member": "1.4 Å into the amorphous SiO₂ from interface 2, the N face, (000-1), of GaN under SiO₂ (at O246, which was bonded to two Si)", "note": "In HSE06 these two charges are never the lowest together. In HSE06 these atoms have left their sites in the clean stack, by up to 2.0 Å: in charge +2, O158. The energies and levels of such a charge include that rearrangement. In HSE06's charge +2 the stack has rebonded well beyond the defect, and an atom over 5 Å away has moved by over 1 Å. Its energy and levels include that rearrangement. A cell of twice the area moves HSE06's energy of charge +2 by -0.53 eV, so the values aren't converged to better than that.", "HSE06": 1.28, "HISS": 1.56, "TASK": 0.87, "r²SCAN": 0.72}], "agreement": {"margin": 0.05, "HISS against HSE06": {"on_each_member's_sign": {"agree": 6, "disagree": 0}, "on_each_pair's_order": {"agree": 14, "disagree": 0, "too_close_to_tell": 1}, "mean_difference": 0.388, "mean_absolute_difference_as_percent_of_the_mean_size": 26.9, "mean_absolute_difference_in_changes_between_members_as_percent_of_their_mean_size": 13.8}, "TASK against HSE06": {"on_each_member's_sign": {"agree": 6, "disagree": 0}, "on_each_pair's_order": {"agree": 13, "disagree": 0, "too_close_to_tell": 2}, "mean_difference": -0.252, "mean_absolute_difference_as_percent_of_the_mean_size": 24.1, "mean_absolute_difference_in_changes_between_members_as_percent_of_their_mean_size": 36.3}, "r²SCAN against HSE06": {"on_each_member's_sign": {"agree": 6, "disagree": 0}, "on_each_pair's_order": {"agree": 14, "disagree": 0, "too_close_to_tell": 1}, "mean_difference": -0.53, "mean_absolute_difference_as_percent_of_the_mean_size": 36.7, "mean_absolute_difference_in_changes_between_members_as_percent_of_their_mean_size": 5.8}}}, {"quantity": "the formation energy of charge +2, in eV, with atoms exchanged with their elements and the Fermi level at the valence edge of GaN"}, {"quantity": "the formation energy of charge +1, in eV, with atoms exchanged with their elements and the Fermi level at the valence edge of GaN"}, {"quantity": "the formation energy of charge 0, in eV, with atoms exchanged with their elements"}]}